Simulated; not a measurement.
{"formula": "La2CoIrN", "space_group": "P4/mmm", "property": "relaxed structure and formation energy", "method": {"name": "r²SCAN", "program": "our DFT code", "known_error": "On magnetic metals in our tests, it missed measured formation enthalpies by 0.08 eV per atom and volumes by 2% on average. Its competing phases and elements may have used any of our builds. Put on one zero, their energies agreed within 0.13 meV per atom in nine of ten, but about one magnetic run in fifty ended in another state."}, "notes": ["A learned potential took the relaxation's first steps, and DFT finished it. No distortion of lower symmetry was looked for, except any that an order of spins or orbitals brings, so the crystal may be unstable against one.", "The values with spin–orbit coupling rest on a further run, with no atom moved and the spins started along c. All the others leave it out. In our tests on six compounds, our DFT code and VASP differed by 0.01 eV per atom on average in the coupling's effect on the formation energy.", "The hull is built from a list of measured and predicted phases of these elements, in the same method. Most of those were relaxed by a learned potential and then loosely by DFT, which in a few left the potential's cell as it was.", "In our tests the cohesive energies of 22 transition metals missed by 0.4 eV per atom on average, and a compound carries its elements' errors in proportion.", "The states at the Fermi level are averaged over about 0.1 eV.", "Our list of phases has no other structure of this formula, so none was compared.", "r²SCAN can give a metal moments that are too large, or that the real one lacks, and can choose the wrong order.", "r²SCAN puts the magnetic metals Cr, Fe and Co too low in energy beside many of their compounds, so this crystal's energy above the hull may be too high."], "values": {"formation_energy_eV_per_atom": -0.756, "energy_above_hull_meV_per_atom": 177, "cohesive_energy_eV_per_atom": 5.66, "band_gap_eV": 0.0, "states_at_fermi_level_per_eV_per_atom": 0.36, "unenhanced_sommerfeld_coefficient_mJ_per_K2_per_mol_of_atoms": 0.84, "density_g_per_cm3": 9.3, "volume_Å3_per_atom": 19.4, "magnetic_order": "antiferromagnetic", "kind_of_order_is_decided_in_this_method": true, "net_moment_μB_per_formula_unit": 0.0, "formation_energy_with_spin_orbit_eV_per_atom": -0.742, "band_gap_with_spin_orbit_eV": 0.0, "states_at_fermi_level_with_spin_orbit_per_eV_per_atom": 0.37, "dimensions_of_bonding": 3, "is_polar": false, "nearest_neighbours_Å": {"Co–N": 1.83, "La–N": 2.57, "La–Ir": 3.16}, "neighbours": {"La": "2 N at 2.57 Å (180° apart), 4 Co at 3.16 Å, 4 Ir at 3.16 Å and 6 La (4 at 3.64 and 2 at 3.66 Å)", "Co": "2 N at 1.83 Å (180° apart) and 8 La at 3.16 Å", "Ir": "8 La at 3.16 Å, 4 Co at 3.64 Å and 2 Ir at 3.66 Å", "N": "2 Co at 1.83 Å (180° apart) and 4 La at 2.57 Å [NCo₂La₄ octahedron]"}, "shortest_distances_of_other_pairs_Å": {"Co–Co": 3.66}, "lowest_mixture_of_other_formulas": [{"formula": "LaIr", "space_group": "P6_3/mmc", "share_of_atoms": 0.4, "formation_energy_eV_per_atom": -0.8, "structure_is_from": "Alexandria"}, {"formula": "LaN", "space_group": "I4mm", "share_of_atoms": 0.4, "formation_energy_eV_per_atom": -1.531, "structure_is_from": "our own calculations"}, {"formula": "Co", "share_of_atoms": 0.2}], "energy_above_that_mixture_meV_per_atom": 177}, "structure": {"cell": {"a": 5.149, "c": 3.658}, "sites": [["La", "2e", 0, 0.5, 0.5], ["Co", "1a", 0, 0, 0], ["Ir", "1c", 0.5, 0.5, 0], ["N", "1b", 0, 0, 0.5]], "relaxed_in": "r²SCAN", "before_relaxation": {"source": "a calculated one from the Alexandria database", "space_group": "P4/mmm", "cell": {"a": 5.223, "c": 3.547}, "sites": [["La", "2e", 0, 0.5, 0.5], ["Co", "1a", 0, 0, 0], ["Ir", "1c", 0.5, 0.5, 0], ["N", "1b", 0, 0, 0.5]]}}, "notes_on_the_results": {"notes": ["The formation energy is relative to double hcp La, ferromagnetic fcc Co (lower in r²SCAN than its usual form), fcc Ir and N₂ molecules.", "The LaN in the mixture lies 12 meV per atom below a measured form, which is in space group Fm-3m (COD 1537959)."]}, "run_times": {"relaxation_and_ground_state": ["The learned potential PET-OMat, first guess at the structure, which DFT may not use (5 atoms): 10 s on 4 vCPUs (AMD EPYC).", "Our DFT code, r²SCAN single point, 25 runs: from 9 s (5 atoms, 320 k-points, light settings) to 50 s (10 atoms, 192 k-points, spin-polarised, light settings) on 4 vCPUs (Intel Xeon), summing to 10 min.", "Our DFT code, r²SCAN single point, 6 runs (spin-polarised): from 15 s (20 atoms, 100 k-points, light settings) to 49 s (10 atoms, 504 k-points) on 16 vCPUs (Intel Xeon), summing to 2.9 min.", "Our DFT code, r²SCAN relaxation, 2 runs (5 atoms, 384 k-points, spin-polarised, 5 steps): 29 to 38 s each on 4 vCPUs (Intel Xeon).", "Our DFT code, r²SCAN relaxation, 8 runs (spin-polarised): from 8 s (5 atoms, 882 k-points, 4 steps) to 56 s (10 atoms, 504 k-points, 4 steps) on 16 vCPUs, summing to 3.1 min.", "Our DFT code, r²SCAN single point with band energies (10 atoms, 448 k-points, bands at 138 k-points, spin-polarised): 39 s on 16 vCPUs (Intel Xeon).", "Our DFT code, r²SCAN single point with density of states (10 atoms, 108 k-points, 864-point k-mesh for the density of states, spin-polarised): 15 s on 16 vCPUs (Intel Xeon).", "Our DFT code, r²SCAN+SOC single point with density of states (10 atoms, 108 k-points, 864-point k-mesh for the density of states): 96 s on 16 vCPUs (Intel Xeon).", "Together these used 3.0 vCPU-hours."]}}